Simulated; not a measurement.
{"material": "Yb₃Si₅ on In₂AsP(001)", "family": "semiconductors under one contact", "design": {"semiconductor": "In2AsP", "face": "(001)", "contact": "Yb3Si5"}, "name": "Yb₃Si₅ on In₂AsP(001)", "semiconductor": "In2AsP", "semiconductor_face": "(001)", "contact": "Yb3Si5", "contact_structure": "AlB₂ type with ordered vacancies", "contact_space_group": "P-62m", "spin": "none, so any magnetic order is left out", "terminating_element": null, "segregated_element": null, "method": "Periodic cells of alternating semiconductor and contact, each with two interfaces and its own orientation of the contact, which takes the strain. The learned potential PET-MAD chose each cell's endings and arrangement. Our DFT code then relaxed all but the semiconductor's middle in r²SCAN (PAW, 480 eV). A barrier joins r²SCAN's Fermi level to the bulk's HSE06 band edges through the electrostatic potential in that middle, with spin–orbit coupling in the valence edge. It and the interface energy are means of the cell's two interfaces. The interface energy is against the bulk semiconductor and the strained contact, whose strain energy is r²SCAN's, at the chemical potentials given, which are in the middle of any range that is left free, and against the pure element for any added atoms. What any stress in that crystal adds to their difference is taken out. The comparison with measurements doesn't test that strain energy. The interface energy with no reservoir has each cell at the potentials that favour it least, of those that the two crystals allow with the difference between the two mixed elements held as given. A relaxation has settled once its forces are under 0.12 eV/Å and the next step promises under 0.03 eV, or once they are under 0.35 eV/Å and two steps have gained under 0.03 eV.", "check_against_measurements": {"summary": "The calculated electron barriers were compared with 84 published values, for cleanly laid metals and a few silicides on 16 semiconductors, and their difference between two semiconductors under one contact was 0.42 eV off (root mean square), or 0.38 eV without two partly finished cases. Diamond, SiC, GaN and ZnO were then set aside, as their barriers had been 0.6 to 1.2 eV off in separate checks of changing the contact, and on the other eleven it was 0.30 eV off, against 0.58 eV for predicting none, with barriers that were 0.16 eV too low on average, and nearly 0.4 eV on ZnS, ZnTe and CdTe. The difference between two contacts on one III–V crystal was worse than predicting none, and so was that between two nitrides or other such compounds on Si or Ge. On Ge, counting a later comparison, six of the seven contacts that were calculated under 0.35 eV measure 0.49 to 0.60. The ordered alloys, InAs, GaSb, AlSb, AlP, BP, BAs, BeTe, CdSe, the polar faces of CdS, compound contacts on any of these but Si and Ge, hole barriers, interface energies and the effect of changing the face are unchecked.", "properties": {"electron barrier": {"bar": "missed, with an error in a change of 0.42 eV, against a bar of 0.40 and 1.50 for predicting no change, once two partly finished cases are counted", "least_change_taken_as_resolved": "0.45 eV"}}, "failed": {"a barrier's change between two contacts on one III–V crystal": "an error in a change of 0.22 eV, against a bar of 0.40 and 0.17 for predicting no change", "a barrier's change between two nitrides or other such compounds on Si or Ge": "an error in a change of 0.36 eV, against a bar of 0.40 and 0.26 for predicting no change"}}, "notes": ["arsenic's chemical potential is against its layers as r²SCAN relaxed them, which lie much further apart than in grey arsenic", "every interface is clean and at 0 K; the search lets the outer 3 to 4 Å of each crystal mix, which for a reactive metal can take up most or all of the contact, as that may be only 11 Å thick", "the search is short and can miss the lowest arrangement, and the barriers have no image lowering or band bending", "the k-mesh is shifted to leave out the zone's centre, so states at a band's very edge aren't sampled; a negative barrier means that the Fermi level lies in the band, and its size is rough", "VASP supplied the band edges' small steps from the k-mesh to the true extrema, and the spin–orbit shift", "the two mixed elements' chemical potentials differ as the energies of formation of InAs and InP do, or as nearly as the contact allows", "In₂AsP is an ordered crystal, which stands for the alloy with equal parts"], "caution": "Some of these results are doubtful; see the notes after them.", "electron_barrier_eV": -0.43, "hole_barrier_eV": 1.18, "hse06_band_gap_eV": 0.75, "interface_energy_J_per_m2": 0.1, "interface_energy_with_no_reservoir_J_per_m2": 0.56, "values_are": "means over the cells", "cells_without_a_result": 0, "barrier_standard_error_eV": 0.14, "barrier_standard_error_is": "from the 0.14 eV by which such a contact's cells usually scatter", "chemical_potentials_against_the_elements_eV": {"In": -0.37, "As": -0.39, "P": -0.37, "Yb": -0.79, "Si": -0.47}, "cells": [{"contact_face": "(10-10)", "contact_strains_percent": [3.1, -4.3], "area_angstrom2": 108.3, "formula": "As29In54P30Si44Yb32", "electron_barrier_eV": -0.43, "hole_barrier_eV": 1.18, "interface_energy_J_per_m2": 0.1, "rough_electron_barriers_at_the_semiconductors_upper_and_lower_faces_from_the_field_in_its_middle_eV": [-0.52, -0.33], "k_mesh": [4, 2, 1], "largest_force_eV_per_angstrom": 0.182, "relaxation_settled": false, "thickest_mixed_layer_angstrom": 2.3, "contact_atoms": 76, "contact_atoms_over_3.6_angstrom_from_the_semiconductors": 49, "structure_from_the_learned_potential": {"lattice_angstrom": [[8.495, 0.0, 0.0], [0.0, 12.744, 0.0], [-2.16, -3.181, 43.53]], "species": ["Yb", "Yb", "Yb", "Si", "Si", "Si", "Si", "Yb", "Si", "Si", "Si", "Si", "Yb", "Si", "P", "Yb", "Si", "Yb", "Yb", "P", "P", "P", "P", "P", "Si", "Si", "Yb", "Yb", "In", "In", "In", "In", "In", "In", "As", "As", "As", "As", "As", "As", "In", "In", "In", "In", "In", "In", "P", "P", "P", "P", "P", "P", "In", "In", "In", "In", "In", "In", "As", "As", "As", "As", "As", "As", "In", "In", "In", "In", "In", "In", "P", "P", "P", "P", "P", "P", "In", "In", "In", "In", "In", "In", "As", "As", "As", "As", "As", "As", "In", "In", "In", "In", "In", "In", "P", "P", "P", "P", "P", "P", "In", "In", "In", "In", "In", "In", "As", "As", "As", "As", "As", "As", "In", "In", "In", "In", "In", "In", "P", "P", "P", "P", "P", "P", "In", "In", "In", "In", "In", "In", "Yb", "As", "As", "As", "As", "Yb", "As", "Si", "Yb", "Yb", "Yb", "Si", "Yb", "Si", "Si", "Si", "Si", "Si", "Si", "Si", "Si", "Si", "Si", "Yb", "Yb", "Yb", "Yb", "Yb", "Yb", "Yb", "Yb", "Si", "Si", "Si", "Si", "Si", "Si", "Si", "Si", "Yb", "Yb", "Yb", "Yb", "Si", "Si", "Si", "Si", "Si", "Si", "Si", "Si", "Si", "Si", "Si", "Si", "Yb", "Yb", "Yb", "Yb"], "cartesian_positions_angstrom": [[2.134, 3.551, -18.106], [6.421, 9.884, -17.851], [2.148, 9.84, -17.848], [4.263, 5.585, -17.792], [0.055, 5.534, -17.777], [0.056, 11.902, -17.711], [4.222, 11.883, -17.684], [6.424, 3.516, -17.744], [4.26, 1.445, -17.656], [0.048, 7.819, -17.782], [0.058, 1.467, -17.67], [4.326, 7.85, -17.675], [6.365, 12.681, -15.662], [3.45, 2.635, -15.647], [4.448, 4.71, -15.624], [2.165, 6.763, -15.602], [0.736, 2.884, -15.53], [2.115, 12.508, -15.518], [6.606, 6.862, -15.553], [6.4, 9.826, -14.897], [2.125, 9.688, -14.886], [0.245, 4.841, -14.373], [8.461, 1.23, -14.14], [4.27, 1.273, -14.068], [4.262, 9.906, -13.754], [0.014, 9.899, -13.732], [6.372, 3.222, -13.584], [2.068, 2.473, -12.621], [4.156, 5.222, -12.106], [8.516, 12.049, -12.183], [4.254, 12.01, -12.147], [4.251, 8.065, -11.963], [8.473, 8.091, -11.918], [0.054, 5.308, -11.792], [2.132, 12.755, -10.656], [6.337, 4.249, -10.66], [6.387, 12.693, -10.68], [2.167, 4.376, -10.417], [2.13, 8.579, -10.472], [6.348, 8.504, -10.433], [6.367, 10.651, -8.945], [6.373, 2.115, -9.039], [6.36, 6.362, -8.946], [2.125, 10.677, -8.922], [2.126, 2.15, -8.929], [2.13, 6.534, -8.86], [8.495, 10.62, -7.501], [8.495, 2.124, -7.501], [8.495, 6.372, -7.501], [4.247, 10.62, -7.501], [4.247, 2.124, -7.501], [4.247, 6.372, -7.501], [0.0, 0.0, -6.048], [0.0, 4.248, -6.048], [0.0, 8.496, -6.048], [4.247, 0.0, -6.048], [4.247, 4.248, -6.048], [4.247, 8.496, -6.048], [6.371, 12.744, -4.501], [6.371, 4.248, -4.501], [6.371, 8.496, -4.501], [2.124, 12.744, -4.501], [2.124, 4.248, -4.501], [2.124, 8.496, -4.501], [6.371, 10.62, -2.952], [6.371, 2.124, -2.952], [6.371, 6.372, -2.952], [2.124, 10.62, -2.952], [2.124, 2.124, -2.952], [2.124, 6.372, -2.952], [8.495, 10.62, -1.5], [8.495, 2.124, -1.5], [8.495, 6.372, -1.5], [4.247, 10.62, -1.5], [4.247, 2.124, -1.5], [4.247, 6.372, -1.5], [0.0, 0.0, -0.047], [0.0, 4.248, -0.047], [0.0, 8.496, -0.047], [4.247, 0.0, -0.047], [4.247, 4.248, -0.047], [4.247, 8.496, -0.047], [6.371, 12.744, 1.5], [6.371, 4.248, 1.5], [6.371, 8.496, 1.5], [2.124, 12.744, 1.5], [2.124, 4.248, 1.5], [2.124, 8.496, 1.5], [6.371, 10.62, 3.048], [6.371, 2.124, 3.048], [6.371, 6.372, 3.048], [2.124, 10.62, 3.048], [2.124, 2.124, 3.048], [2.124, 6.372, 3.048], [8.495, 10.62, 4.501], [8.495, 2.124, 4.501], [8.495, 6.372, 4.501], [4.247, 10.62, 4.501], [4.247, 2.124, 4.501], [4.247, 6.372, 4.501], [0.0, 0.0, 5.954], [0.0, 4.248, 5.954], [0.0, 8.496, 5.954], [4.247, 0.0, 5.954], [4.247, 4.248, 5.954], [4.247, 8.496, 5.954], [6.371, 12.744, 7.501], [6.371, 4.248, 7.501], [6.371, 8.496, 7.501], [2.124, 12.744, 7.501], [2.124, 4.248, 7.501], [2.124, 8.496, 7.501], [6.417, 10.642, 9.017], [6.421, 2.113, 9.005], [6.353, 6.379, 9.067], [2.056, 10.615, 9.0], [2.096, 2.11, 9.028], [2.13, 6.384, 9.059], [4.233, 10.789, 10.388], [4.272, 1.877, 10.477], [-0.002, 6.385, 10.521], [8.481, 10.637, 10.544], [4.239, 6.366, 10.6], [8.491, 2.074, 10.606], [4.251, 8.752, 11.754], [4.115, 3.978, 11.816], [0.006, 8.49, 11.96], [0.048, 4.31, 11.999], [0.789, 12.627, 11.998], [3.546, 12.573, 12.146], [6.381, 1.43, 12.65], [6.293, 4.241, 13.515], [2.176, 4.306, 13.571], [2.142, 8.935, 13.537], [6.367, 8.933, 13.537], [4.265, 6.448, 13.776], [8.488, 0.324, 14.602], [4.252, 0.246, 14.628], [0.04, 10.071, 15.404], [4.228, 10.05, 15.434], [0.03, 3.349, 15.482], [6.344, 12.75, 15.539], [4.216, 3.166, 15.511], [6.495, 7.445, 15.476], [2.041, 7.436, 15.5], [6.395, 11.111, 17.454], [6.378, 8.816, 17.379], [6.368, 4.599, 17.464], [2.138, 4.63, 17.54], [2.122, 11.054, 17.557], [2.129, 8.785, 17.449], [6.387, 2.278, 17.553], [2.121, 2.351, 17.626], [4.259, 6.691, 17.556], [8.495, 6.683, 17.596], [0.063, 0.344, 17.723], [4.192, 0.33, 17.734], [4.251, 9.905, 19.517], [4.256, 3.518, 19.544], [0.003, 9.903, 19.53], [-0.003, 3.524, 19.548], [6.375, 11.962, 19.675], [6.364, 5.609, 19.613], [2.123, 11.946, 19.751], [2.132, 5.614, 19.673], [6.376, 1.499, 19.77], [6.377, 7.911, 19.584], [2.128, 1.508, 19.851], [2.13, 7.898, 19.635], [4.259, 0.295, 21.679], [4.252, 6.808, 21.632], [-0.01, 0.299, 21.671], [-0.002, 6.789, 21.63], [6.369, 10.54, 21.667], [6.376, 4.311, 21.636], [2.142, 10.537, 21.709], [2.141, 4.289, 21.667], [6.35, 1.513, 23.516], [6.376, 7.931, 23.572], [2.173, 1.508, 23.581], [2.114, 7.906, 23.591], [6.34, 11.958, 23.66], [6.369, 5.643, 23.617], [2.131, 11.962, 23.692], [2.129, 5.607, 23.671], [4.27, 3.54, 23.756], [4.24, 9.894, 23.872], [-0.01, 3.534, 23.741], [-0.009, 9.892, 23.813]]}, "structure_relaxed_in_r2scan": {"lattice_angstrom": [[8.495, 0.0, 0.0], [0.0, 12.744, 0.0], [-2.16, -3.217, 42.758]], "species": ["Yb", "Yb", "Yb", "Si", "Si", "Si", "Si", "Yb", "Si", "Si", "Si", "Si", "Yb", "Si", "P", "Yb", "Si", "Yb", "Yb", "P", "P", "P", "P", "P", "Si", "Si", "Yb", "Yb", "In", "In", "In", "In", "In", "In", "As", "As", "As", "As", "As", "As", "In", "In", "In", "In", "In", "In", "P", "P", "P", "P", "P", "P", "In", "In", "In", "In", "In", "In", "As", "As", "As", "As", "As", "As", "In", "In", "In", "In", "In", "In", "P", "P", "P", "P", "P", "P", "In", "In", "In", "In", "In", "In", "As", "As", "As", "As", "As", "As", "In", "In", "In", "In", "In", "In", "P", "P", "P", "P", "P", "P", "In", "In", "In", "In", "In", "In", "As", "As", "As", "As", "As", "As", "In", "In", "In", "In", "In", "In", "P", "P", "P", "P", "P", "P", "In", "In", "In", "In", "In", "In", "Yb", "As", "As", "As", "As", "Yb", "As", "Si", "Yb", "Yb", "Yb", "Si", "Yb", "Si", "Si", "Si", "Si", "Si", "Si", "Si", "Si", "Si", "Si", "Yb", "Yb", "Yb", "Yb", "Yb", "Yb", "Yb", "Yb", "Si", "Si", "Si", "Si", "Si", "Si", "Si", "Si", "Yb", "Yb", "Yb", "Yb", "Si", "Si", "Si", "Si", "Si", "Si", "Si", "Si", "Si", "Si", "Si", "Si", "Yb", "Yb", "Yb", "Yb"], "cartesian_positions_angstrom": [[2.166, 3.593, -17.934], [6.411, 9.926, -17.766], [2.159, 9.912, -17.766], [4.27, 5.561, -17.699], [0.06, 5.546, -17.629], [0.053, 11.918, -17.537], [4.271, 11.912, -17.538], [6.396, 3.614, -17.672], [4.285, 1.547, -17.414], [0.043, 7.883, -17.447], [0.031, 1.549, -17.386], [4.288, 7.88, -17.461], [6.401, 12.643, -15.572], [3.556, 2.849, -15.469], [4.333, 4.868, -14.776], [2.158, 6.759, -15.626], [0.785, 2.944, -15.468], [2.154, 12.562, -15.524], [6.427, 6.821, -15.649], [6.395, 9.814, -14.907], [2.146, 9.748, -14.903], [-0.026, 4.882, -14.585], [8.51, 1.242, -14.095], [4.298, 1.211, -14.065], [4.269, 9.914, -13.711], [0.016, 9.909, -13.702], [6.397, 3.128, -13.542], [2.158, 2.315, -12.618], [4.191, 5.198, -12.155], [8.502, 12.074, -12.156], [4.27, 12.041, -12.125], [4.257, 8.002, -11.976], [8.492, 8.035, -11.916], [0.044, 5.226, -11.976], [2.132, 12.746, -10.629], [6.332, 4.244, -10.696], [6.388, 12.684, -10.627], [2.157, 4.326, -10.551], [2.147, 8.542, -10.47], [6.352, 8.493, -10.445], [6.37, 10.623, -8.957], [6.373, 2.121, -9.05], [6.367, 6.346, -8.975], [2.125, 10.634, -8.936], [2.124, 2.147, -8.962], [2.127, 6.454, -8.914], [8.495, 10.62, -7.501], [8.495, 2.124, -7.501], [8.495, 6.372, -7.501], [4.247, 10.62, -7.501], [4.247, 2.124, -7.501], [4.247, 6.372, -7.501], [0.0, 0.0, -6.048], [0.0, 4.248, -6.048], [0.0, 8.496, -6.048], [4.247, 0.0, -6.048], [4.247, 4.248, -6.048], [4.247, 8.496, -6.048], [6.371, 12.744, -4.501], [6.371, 4.248, -4.501], [6.371, 8.496, -4.501], [2.124, 12.744, -4.501], [2.124, 4.248, -4.501], [2.124, 8.496, -4.501], [6.371, 10.62, -2.952], [6.371, 2.124, -2.952], [6.371, 6.372, -2.952], [2.124, 10.62, -2.952], [2.124, 2.124, -2.952], [2.124, 6.372, -2.952], [8.495, 10.62, -1.5], [8.495, 2.124, -1.5], [8.495, 6.372, -1.5], [4.247, 10.62, -1.5], [4.247, 2.124, -1.5], [4.247, 6.372, -1.5], [0.0, 0.0, -0.047], [0.0, 4.248, -0.047], [0.0, 8.496, -0.047], [4.247, 0.0, -0.047], [4.247, 4.248, -0.047], [4.247, 8.496, -0.047], [6.371, 12.744, 1.5], [6.371, 4.248, 1.5], [6.371, 8.496, 1.5], [2.124, 12.744, 1.5], [2.124, 4.248, 1.5], [2.124, 8.496, 1.5], [6.371, 10.62, 3.048], [6.371, 2.124, 3.048], [6.371, 6.372, 3.048], [2.124, 10.62, 3.048], [2.124, 2.124, 3.048], [2.124, 6.372, 3.048], [8.495, 10.62, 4.501], [8.495, 2.124, 4.501], [8.495, 6.372, 4.501], [4.247, 10.62, 4.501], [4.247, 2.124, 4.501], [4.247, 6.372, 4.501], [0.0, 0.0, 5.954], [0.0, 4.248, 5.954], [0.0, 8.496, 5.954], [4.247, 0.0, 5.954], [4.247, 4.248, 5.954], [4.247, 8.496, 5.954], [6.371, 12.744, 7.501], [6.371, 4.248, 7.501], [6.371, 8.496, 7.501], [2.124, 12.744, 7.501], [2.124, 4.248, 7.501], [2.124, 8.496, 7.501], [6.415, 10.639, 9.053], [6.423, 2.112, 9.044], [6.355, 6.38, 9.114], [2.07, 10.61, 9.038], [2.097, 2.109, 9.082], [2.138, 6.384, 9.112], [4.237, 10.783, 10.42], [4.29, 1.874, 10.507], [-0.001, 6.42, 10.58], [8.489, 10.641, 10.56], [4.248, 6.363, 10.653], [8.474, 2.111, 10.652], [4.254, 8.766, 11.849], [4.129, 3.982, 11.858], [0.014, 8.539, 12.066], [0.04, 4.343, 12.084], [0.767, 12.659, 12.033], [3.547, 12.582, 12.208], [6.373, 1.467, 12.714], [6.263, 4.207, 13.588], [2.206, 4.342, 13.642], [2.171, 8.967, 13.639], [6.35, 8.961, 13.638], [4.272, 6.457, 13.828], [8.477, 0.39, 14.609], [4.24, 0.347, 14.666], [0.024, 9.989, 15.494], [4.252, 10.088, 15.511], [0.062, 3.308, 15.472], [6.334, 13.044, 15.62], [4.181, 3.159, 15.504], [6.438, 7.39, 15.531], [2.089, 7.378, 15.537], [6.393, 11.147, 17.329], [6.37, 8.803, 17.413], [6.366, 4.655, 17.16], [2.135, 4.68, 17.24], [2.12, 11.11, 17.352], [2.139, 8.792, 17.439], [6.376, 2.258, 17.428], [2.12, 2.348, 17.528], [4.256, 6.76, 17.557], [8.499, 6.743, 17.567], [0.051, 0.359, 17.692], [4.191, 0.35, 17.717], [4.25, 9.948, 19.277], [4.265, 3.552, 19.201], [0.007, 9.936, 19.273], [-0.012, 3.554, 19.213], [6.378, 11.984, 19.527], [6.372, 5.583, 19.366], [2.12, 11.981, 19.552], [2.128, 5.598, 19.407], [6.376, 1.607, 19.788], [6.377, 7.954, 19.669], [2.124, 1.651, 19.91], [2.126, 7.949, 19.682], [4.265, 0.147, 21.343], [4.26, 6.564, 21.286], [-0.01, 0.15, 21.328], [-0.007, 6.557, 21.282], [6.366, 10.34, 21.363], [6.368, 4.096, 21.284], [2.132, 10.389, 21.383], [2.13, 4.094, 21.28], [6.369, 1.626, 22.807], [6.373, 8.013, 22.883], [2.138, 1.638, 22.709], [2.125, 8.008, 22.878], [6.369, 11.996, 23.186], [6.374, 5.636, 23.154], [2.129, 12.023, 23.176], [2.13, 5.631, 23.15], [4.257, 3.564, 23.361], [4.251, 9.946, 23.468], [-0.001, 3.572, 23.36], [0.003, 9.934, 23.44]]}}], "notes_on_the_results": {"notes": ["in cell 1 the two interfaces together are rich in the semiconductor's anions, as the search could choose among a face's endings and add atoms; a real contact with fewer to draw on could have another barrier", "the relaxation of cell 1 stopped before it had settled, so those values aren't a fully relaxed interface's", "at electron barriers under 0.10 eV the Fermi level is inside r²SCAN's own conduction band, whose electrons may hold the barrier up", "in its cell the two crystals have mixed, so the interface isn't abrupt: the barrier there is that of the mixed layer found, and not of the contact's own crystal and face, and the interface energy includes the heat of that reaction, as far as this thin cell and short search let it go", "the search could add or remove atoms at the chemical potentials given, as if from a reservoir, and the interface energy includes what that gained; had the two crystals been their only source, with pure elements left over or the alloy's proportions shifted, the same cells would give 0.56 J/m², or less if those elements reacted in turn", "the learned potential has this contact's own cell up to 6% from r²SCAN's, so its choice of cells is less sure", "along (001) this ordered alloy is a stack of pure planes, and the search tried only three of each face's four endings, so which parent compound's layer meets the contact, and a surplus of up to a plane, may come from that limit or from only a slight preference"]}, "run_times": ["structure search with the learned potential PET-MAD (189 atoms): 882 s on 16 vCPUs (AMD EPYC).", "r²SCAN relaxation in our DFT code (189 atoms): 4,275 s on 16 vCPUs (AMD EPYC).", "r²SCAN single point in our DFT code (189 atoms): 701 s on 60 vCPUs (AMD EPYC).", "r²SCAN relaxation of the bulk contact, strained and unstrained, in our DFT code (8 atoms): 177 s on 4 vCPUs (AMD EPYC)."]}